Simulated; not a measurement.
{"formula": "LiTl3Cl6", "space_group": "P2_1/c", "property": "Bader charges", "method": {"name": "r²SCAN+rVV10, with Bader's analysis of the density", "program": "our DFT code", "known_error": "In our tests on over 100 crystals, our DFT code's and VASP's mean charges of an element differed by 0.01 e in the median, and by about 0.3 e at most, in perchlorates, where our DFT code's match a calculation with all the electrons."}, "notes": ["Sites are numbered by element in the order of the structure's list, and are given only where an element's atoms differ by 0.05 e or more.", "A Bader charge is not an oxidation state: in a salt it's usually smaller, and in an alloy it also counts how the atoms share the space.", "Our own script averages the atoms' charges, and gives any maximum of the density on a bond between two like atoms of a non-metal or metalloid to those atoms.", "The values leave out spin–orbit coupling.", "The remaining notes are on the crystal's structure and ground state.", "The gap of a halide in r²SCAN+rVV10 is typically 25 to 35% too narrow, by our tests."], "structure": {"cell": {"a": 7.032, "b": 7.143, "c": 12.373, "beta": 124.38}, "sites": [["Li", "2a", 0, 0, 0], ["Tl", "2d", 0.5, 0, 0.5], ["Tl", "4e", 0.237, 0.0501, 0.7493], ["Cl", "4e", 0.1732, 0.2087, 0.471], ["Cl", "4e", 0.2659, 0.7026, 0.4738], ["Cl", "4e", 0.3057, -0.0009, 0.2485]], "relaxed_in": "r²SCAN+rVV10", "starting_structure": "a calculated one from the Alexandria database"}, "values": {"mean_charges_e": {"Li": 0.92, "Tl": 0.99, "Cl": -0.65}, "charges_of_unlike_sites_e": {"Tl1": 1.41, "Tl2": 0.78}, "mean_basin_volumes_Å3": {"Li": 3.7, "Tl": 26.0, "Cl": 29.1}}, "ground_state": {"method": "r²SCAN+rVV10", "program": "our DFT code", "energy_above_hull_meV_per_atom": 4, "magnetic_order": "none"}, "run_times": {"this_property": ["Our DFT code, r²SCAN+rVV10 single point with Bader charges (20 atoms, 72 k-points): 14 s on 16 vCPUs (AMD EPYC)."]}}